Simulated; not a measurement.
{"formula": "Ru5Al4Ge", "space_group": "P4/mmm", "property": "optical response and colour of a metal", "method": {"name": "r²SCAN", "program": "dft", "known_error": "In our tests on 21 metals, its reflectance near 633 nm missed the measured one by 4 percentage points in the median, but by 19 to 28 in copper, TiN and AuAl₂, and in an earlier test by 38 in VN."}, "notes": ["The spectrum is that of independent particles, without local fields or spin–orbit coupling. The free electrons' damping isn't calculated, but taken as 0.1 eV. The transitions between bands are smeared by 0.1 eV, and their lifetimes, which would smooth peaks and dips, are left out.", "A reflectance is a flat surface's at normal incidence, and the colour is that of its mirror reflection in daylight. They and ε are means over polarisations. The film is free-standing and has that mean ε, and the sunlight is AM1.5G. The sphere is far smaller than the wavelength, and a value for a range is a mean over photon energy. The dip is the lowest clear local minimum from 390 to 750 nm, and its place is only rough.", "The lowest plasmon is taken as the first energy at which ε₁ rises through zero with an ε₂ under 2, or under 5 if that zero is sharp. The strongest peak of energy loss can lie far higher. Over 8 eV ε₁ often grazes zero, so the plasmon can be many eV wide, and another zero could have counted. Its energy hasn't been tested against measurement."], "structure": {"cell": {"a": 2.987, "c": 14.906}, "sites": [["Ru", "1a", 0, 0, 0], ["Ru", "2g", 0, 0, 0.1999], ["Ru", "2g", 0, 0, 0.4029], ["Al", "2h", 0.5, 0.5, 0.0995], ["Al", "2h", 0.5, 0.5, 0.2974], ["Ge", "1d", 0.5, 0.5, 0.5]], "relaxed_in": "r²SCAN", "starting_structure": "a calculated one from the Alexandria database"}, "values": {"unscreened_plasma_energy_of_free_electrons_eV": 7.08, "least_unscreened_plasma_energy_over_polarisations_eV": 6.36, "polarisation_of_plasmon_and_onset": "across c", "lowest_plasmon_eV": 23.1, "interband_onset_eV": null, "reflectance_percent": {"450 nm": 39, "550 nm": 26, "633 nm": 28, "650 nm": 34}, "permittivity_at_633_nm": {"ε1": 0.02, "ε2": 4.0}, "dip_in_reflectance": {"wavelength_nm": 600, "reflectance_percent": 24}, "interband_ε2": {"0.5 eV": 18, "0.75 eV": 5.5, "1 eV": 2.8, "1.25 eV": 1.9, "1.5 eV": 1.4, "2 eV": 3.7, "3 eV": 12, "5 eV": 6.4}, "colour_CIELAB": {"L*": 59, "a*": 4, "b*": -15, "C*": 15}, "sunlight_absorbed_by_an_opaque_piece_percent": 36, "daylight_through_a_10_nm_film_percent": 56, "width_of_hyperbolic_range_eV": 0.0, "absorption_of_a_small_sphere_in_water_um2_per_um3": {"400 to 700 nm": 21, "700 to 1350 nm": 8.3}, "mean_interband_ε2_from_800_to_2500_nm": 4.4}, "ground_state": {"method": "r²SCAN", "program": "dft", "energy_above_hull_meV_per_atom": 21, "magnetic_order": "none"}, "notes_on_the_results": {"notes": ["The DFT code found the electrons' ground state again for the spectrum, with its own PAW datasets, at the structure that an earlier build had relaxed. The spectrum's ε₁ includes, at each photon energy, the part from the empty bands above those that are summed, and from the atoms' cores where their datasets allow that.", "The free electrons' plasma energy is 7.08 eV (7.4 across c and 6.4 along c). The plasmon is given for light polarised across c, where the crystal conducts best. That polarisation's ε₁ first rises through zero at 1.96 eV, but with an ε₂ of 4.1 that is too damped to count as a plasmon. With such a loss a zero counts only if its width is under a fifth of its energy, and this one's width is 0.45 eV. The lowest zero that is sharp, or has little loss, is the plasmon at 23.10 eV.", "Up to 8 eV, the mean ε₂ of the transitions between bands has local peaks of 12 at 2.9 eV and 11 at 7.1 eV. For light polarised across c, the ε₂ of the transitions between bands is already over 1 at 0.3 eV, the lowest energy that is looked at, so no onset is given. A clear window, in which it stays under 1 just above the plasmon, is looked for only where the plasmon lies under 5 eV.", "Between 0.5 and 5 eV, a small sphere of it in water absorbs with its most prominent peak at 1.79 eV, where its cross-section for each volume is 62 μm² per μm³ and ε is −3.6 + 3.1i. The sphere's plasmon needs ε₁ near −3.5 and a small ε₂.", "From 4.31 eV to 4.38 eV, ε₁ is negative for one polarisation and positive for another, and that is the widest of several such stretches. But to count as hyperbolic it has to be larger in size than ε₂ in both, and no such range is 0.05 eV wide. Within that stretch it comes nearest at 4.31 eV, where ε is 0.10 + 11i across c and −0.16 + 12i along c."]}, "run_times": {"this_property": ["r²SCAN single point with independent-particle optics (10 atoms, 400 k-points, 70 empty bands, k·p interpolation between the k-points): 62 s on 16 vCPUs (Intel Xeon)."]}}